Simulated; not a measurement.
{"material": "monolayer MoTe₂ on Au(110)", "family": "contacts to monolayer semiconductors", "design": {"channel": "MoTe2", "contact": "Au", "face": "(110)"}, "system": "monolayer MoTe₂ on Au(110)", "channel": "MoTe₂", "contact": "Au", "contact_structure": "fcc", "contact_face": "(110)", "method": "One unstrained sheet on a slab of the contact, relaxed in r²SCAN+rVV10 by our DFT code, with 0.1 eV of Gaussian smearing, from a structure that the learned potential PET-MAD had chosen and relaxed. The Fermi level and the electrostatic potential are from r²SCAN+rVV10 single points in our DFT code. The work of separation is from r²SCAN+rVV10 single points on the whole and its two parts, in our DFT code. The free sheet's HSE06 band edges, from our DFT code, with corrections for spin–orbit coupling and the k-mesh from r²SCAN+rVV10 in VASP 6.6.1 (our patched build), are placed by the electrostatic potential at the sheet's innermost atoms. The values are the cells' weighted mean. The sheet can shift the work function even of this contact's underside, so that is taken from a single point on each bare slab, with the contact's atoms left in place, in r²SCAN+rVV10 in our DFT code. The change in the vacuum level is counted from that bare underside too, so it includes any change that the sheet makes by moving the contact's top atoms.", "check_against_measurements": {"summary": "Against published spectra of 18 monolayers on clean conductors (such as those of Bruix et al.), hole barriers were 0.20 eV off (root mean square, and 0.64 at worst), and the change from one channel to another 0.13 eV off, while three monolayer transistors' electron barriers (Xing et al. and Liu et al.) were 0.16 to 0.63 eV under the calculated ones. The change from one contact to another is much less sure: in those spectra it was 0.23 eV off, no better than predicting no change (0.20), and in devices, mostly of thicker flakes that were calculated as one sheet, it was 0.34 eV off against 0.42, a gain that rests on one laboratory's series, with only 5 of 14 large calculated changes measured at half their size or more. One more measured contact gave no result, as its relaxation didn't settle. A later comparison, with one spectrum each of MoSSe, WSSe, PtTe₂, phosphorene, arsenene and PbI₂ (such as that of Sakano et al.), was worse: their hole barriers were 0.38 eV off (0.73 for phosphorene), and a change of channel 0.41 eV, against 0.73 for predicting none. Beyond those, only the dichalcogenides of Mo and W, PtSe₂, InSe and GaSe were compared. The other properties, the metallic compounds and most of the other contacts weren't.", "properties": {"electron barrier": {"bar": "missed, with an error of 0.23 eV in a change of contact in spectra, against 0.20 for predicting no change, though it met the bar in devices and, over all the spectra, for a change of channel", "least_change_taken_as_resolved": "0.45 eV"}, "hole barrier": {"bar": "missed, with an error of 0.23 eV in a change of contact in spectra, against 0.20 for predicting no change, though it met the bar in devices and, over all the spectra, for a change of channel", "least_change_taken_as_resolved": "0.45 eV"}}, "failed": {"a barrier's change between two contacts, against spectra": "an error in a change of 0.23 eV, against a bar of 0.40 and 0.20 for predicting no change, though it beat that against devices"}}, "limits": "This is an ideal, clean and static contact to an undoped sheet, unlike a metal that is evaporated straight onto one. The free sheet's edges are moved rigidly, which leaves out the contact's screening of the gap and the mixing of their states. Barriers read from transistors can be far lower. Only pure Fe, Co and Ni have spin, and no charge density wave is looked for, though a contact's free top layer can relax into one. A thin slab's work function and the change in its vacuum level swing with its thickness, and the sheet can settle differently on each slab. Here the two slabs' changes are 0.24 eV apart (4.7% of the work function).", "caution": "Some of these results are doubtful; see the notes after them.", "definitions": "The electron barrier is the sheet's conduction edge less the Fermi level, and the hole barrier the Fermi level less its valence edge. The spacing is between the two facing planes of atoms. The work of separation parts the two without letting either relax.", "free_sheet": {"structure": "2H", "lattice_A": [3.539, 3.539], "ionisation_energy_eV": 5.079, "electron_affinity_eV": 3.703}, "values": {"electron_barrier_eV": 0.548, "hole_barrier_eV": 0.828, "work_function_of_slab_underside_eV": 5.006, "vacuum_level_change_on_adding_sheet_eV": -0.78, "rigid_work_of_separation_J_per_m2": 0.895, "spacing_between_outer_planes_A": 2.611}, "cells": [{"contact_thickness": "6 planes", "contact_strains": [0.0303, -0.0338], "area_A2": 130.14, "weight": 0.5, "values": {"electron_barrier_eV": 0.446, "hole_barrier_eV": 0.929, "work_function_of_slab_underside_eV": 5.015, "vacuum_level_change_on_adding_sheet_eV": -0.898, "rigid_work_of_separation_J_per_m2": 0.912, "spacing_between_outer_planes_A": 2.593}, "largest_force_eV_per_A": 0.023, "structure_from_learned_potential": {"cell_A": [[-0.0, 12.259, 0.0], [-10.616, -6.129, 0.0], [0.0, 0.0, 27.604]], "symbols": ["Mo", "Te", "Te", "Mo", "Te", "Te", "Mo", "Te", "Te", "Mo", "Te", "Te", "Mo", "Te", "Te", "Mo", "Te", "Te", "Mo", "Te", "Te", "Mo", "Te", "Te", "Mo", "Te", "Te", "Mo", "Te", "Te", "Mo", "Te", "Te", "Mo", "Te", "Te", "Au", "Au", "Au", "Au", "Au", "Au", "Au", "Au", "Au", "Au", "Au", "Au", "Au", "Au", "Au", "Au", "Au", "Au", "Au", "Au", "Au", "Au", "Au", "Au", "Au", "Au", "Au", "Au", "Au", "Au", "Au", "Au", "Au", "Au", "Au", "Au", "Au", "Au", "Au", "Au", "Au", "Au", "Au", "Au", "Au", "Au", "Au", "Au", "Au", "Au", "Au", "Au", "Au", "Au", "Au", "Au", "Au", "Au", "Au", "Au", "Au", "Au", "Au", "Au", "Au", "Au"], "positions_A": [[-15.746, 1.338, 18.804], [-15.774, 3.387, 20.587], [-15.74, 3.38, 16.977], [-12.22, 1.342, 18.797], [-12.218, 3.379, 20.604], [-12.255, 3.38, 16.995], [-13.997, 4.408, 18.81], [-13.995, 6.453, 20.6], [-14.009, 6.425, 16.975], [-15.75, 7.477, 18.779], [-15.751, 9.51, 20.586], [-15.739, 9.519, 16.96], [-10.468, 4.411, 18.796], [-10.436, 6.457, 20.585], [-10.46, 6.45, 17.026], [-12.233, 7.465, 18.802], [-12.2, 9.514, 20.582], [-12.235, 9.483, 16.984], [-13.984, 10.527, 18.795], [-13.977, 12.568, 20.593], [-13.982, 12.57, 16.985], [-6.884, 4.412, 18.779], [-6.906, 6.446, 20.587], [-6.862, 6.452, 16.984], [-8.656, 7.474, 18.772], [-8.677, 9.518, 20.558], [-8.647, 9.511, 16.954], [-10.447, 10.533, 18.758], [-10.438, 12.566, 20.565], [-10.464, 12.582, 16.944], [-6.907, 10.541, 18.767], [-6.92, 12.584, 20.557], [-6.897, 12.608, 16.96], [-8.691, 13.601, 18.756], [-8.674, 15.64, 20.566], [-8.686, 15.677, 17.013], [-0.008, 0.024, 14.319], [-1.95, 2.294, 14.309], [-4.772, -0.592, 14.328], [-7.74, -3.335, 14.299], [-0.938, 7.246, 14.286], [-3.921, 4.481, 14.292], [-6.735, 1.614, 14.318], [-9.638, -1.094, 14.277], [-2.848, 9.455, 14.322], [-5.848, 6.683, 14.307], [-8.682, 3.883, 14.315], [-8.229, 6.395, 12.907], [-10.153, -3.611, 12.91], [-2.397, -0.256, 12.935], [-5.292, 9.18, 12.97], [-9.146, 1.396, 12.903], [-1.473, 4.763, 12.928], [-4.342, 1.938, 12.936], [-7.203, -0.861, 12.924], [-0.47, 9.774, 12.915], [-3.398, 6.974, 12.968], [-6.298, 4.143, 12.918], [-5.791, 6.687, 11.382], [-7.721, -3.343, 11.382], [-10.616, 6.129, 11.382], [-2.895, 9.473, 11.382], [-6.756, 1.672, 11.382], [-9.651, -1.114, 11.382], [-1.93, 2.229, 11.382], [-4.826, -0.557, 11.382], [-8.686, 3.9, 11.382], [-0.965, 7.244, 11.382], [-3.86, 4.458, 11.382], [-3.378, 6.965, 9.903], [-5.308, 9.194, 9.903], [-8.204, 6.408, 9.903], [-0.483, 9.751, 9.903], [-4.343, 1.95, 9.903], [-7.238, -0.836, 9.903], [-10.134, -3.622, 9.903], [-2.413, -0.279, 9.903], [-6.273, 4.179, 9.903], [-9.169, 1.393, 9.903], [-1.448, 4.736, 9.903], [-0.965, 7.244, 8.322], [-2.895, 9.473, 8.322], [-5.791, 6.687, 8.322], [-8.686, 3.9, 8.322], [-1.93, 2.229, 8.322], [-4.826, -0.557, 8.322], [-7.721, -3.343, 8.322], [0.0, 0.0, 8.322], [-3.86, 4.458, 8.322], [-6.756, 1.672, 8.322], [-9.651, -1.114, 8.322], [-9.169, 1.393, 7.0], [-0.483, 9.751, 7.0], [-3.378, 6.965, 7.0], [-6.273, 4.179, 7.0], [-10.134, -3.622, 7.0], [-2.413, -0.279, 7.0], [-5.308, 9.194, 7.0], [-8.204, 6.408, 7.0], [-1.448, 4.736, 7.0], [-4.343, 1.95, 7.0], [-7.238, -0.836, 7.0]]}, "structure_after_dft": {"cell_A": [[-0.0, 12.259, 0.0], [-10.616, -6.129, 0.0], [0.0, 0.0, 27.604]], "symbols": ["Mo", "Te", "Te", "Mo", "Te", "Te", "Mo", "Te", "Te", "Mo", "Te", "Te", "Mo", "Te", "Te", "Mo", "Te", "Te", "Mo", "Te", "Te", "Mo", "Te", "Te", "Mo", "Te", "Te", "Mo", "Te", "Te", "Mo", "Te", "Te", "Mo", "Te", "Te", "Au", "Au", "Au", "Au", "Au", "Au", "Au", "Au", "Au", "Au", "Au", "Au", "Au", "Au", "Au", "Au", "Au", "Au", "Au", "Au", "Au", "Au", "Au", "Au", "Au", "Au", "Au", "Au", "Au", "Au", "Au", "Au", "Au", "Au", "Au", "Au", "Au", "Au", "Au", "Au", "Au", "Au", "Au", "Au", "Au", "Au", "Au", "Au", "Au", "Au", "Au", "Au", "Au", "Au", "Au", "Au", "Au", "Au", "Au", "Au", "Au", "Au", "Au", "Au", "Au", "Au"], "positions_A": [[-15.743, 1.349, 18.665], [-15.78, 3.387, 20.465], [-15.743, 3.394, 16.847], [-12.233, 1.343, 18.669], [-12.237, 3.381, 20.473], [-12.27, 3.393, 16.886], [-14.018, 4.417, 18.685], [-14.009, 6.459, 20.473], [-14.016, 6.43, 16.848], [-15.752, 7.483, 18.648], [-15.747, 9.513, 20.453], [-15.738, 9.52, 16.825], [-10.472, 4.406, 18.678], [-10.442, 6.456, 20.458], [-10.468, 6.436, 16.915], [-12.241, 7.459, 18.677], [-12.206, 9.52, 20.444], [-12.23, 9.472, 16.871], [-13.99, 10.534, 18.656], [-13.986, 12.573, 20.463], [-13.981, 12.58, 16.859], [-6.876, 4.405, 18.646], [-6.898, 6.443, 20.448], [-6.866, 6.448, 16.862], [-8.657, 7.462, 18.65], [-8.675, 9.516, 20.425], [-8.645, 9.493, 16.841], [-10.443, 10.527, 18.629], [-10.446, 12.566, 20.431], [-10.47, 12.585, 16.835], [-6.899, 10.539, 18.638], [-6.917, 12.584, 20.426], [-6.907, 12.612, 16.838], [-8.688, 13.598, 18.632], [-8.67, 15.637, 20.435], [-8.695, 15.675, 16.901], [-0.011, 0.058, 14.254], [-1.963, 2.324, 14.277], [-4.774, -0.61, 14.304], [-7.737, -3.353, 14.251], [-0.924, 7.267, 14.247], [-3.923, 4.479, 14.28], [-6.721, 1.596, 14.282], [-9.629, -1.077, 14.236], [-2.855, 9.453, 14.29], [-5.842, 6.649, 14.268], [-8.677, 3.869, 14.256], [-8.226, 6.394, 12.926], [-10.16, -3.581, 12.934], [-2.404, -0.252, 12.945], [-5.289, 9.166, 12.975], [-9.136, 1.392, 12.912], [-1.478, 4.782, 12.941], [-4.335, 1.933, 12.931], [-7.193, -0.867, 12.935], [-0.474, 9.778, 12.935], [-3.394, 6.967, 12.972], [-6.286, 4.129, 12.919], [-5.791, 6.687, 11.414], [-7.721, -3.343, 11.414], [-10.616, 6.129, 11.414], [-2.895, 9.473, 11.414], [-6.756, 1.672, 11.414], [-9.651, -1.114, 11.414], [-1.93, 2.229, 11.414], [-4.826, -0.557, 11.414], [-8.686, 3.9, 11.414], [-0.965, 7.244, 11.414], [-3.86, 4.458, 11.414], [-3.378, 6.965, 10.001], [-5.308, 9.194, 10.001], [-8.204, 6.408, 10.001], [-0.483, 9.751, 10.001], [-4.343, 1.95, 10.001], [-7.238, -0.836, 10.001], [-10.134, -3.622, 10.001], [-2.413, -0.279, 10.001], [-6.273, 4.179, 10.001], [-9.169, 1.393, 10.001], [-1.448, 4.736, 10.001], [-0.965, 7.244, 8.451], [-2.895, 9.473, 8.451], [-5.791, 6.687, 8.451], [-8.686, 3.9, 8.451], [-1.93, 2.229, 8.451], [-4.826, -0.557, 8.451], [-7.721, -3.343, 8.451], [0.0, 0.0, 8.451], [-3.86, 4.458, 8.451], [-6.756, 1.672, 8.451], [-9.651, -1.114, 8.451], [-9.169, 1.393, 7.154], [-0.483, 9.751, 7.154], [-3.378, 6.965, 7.154], [-6.273, 4.179, 7.154], [-10.134, -3.622, 7.154], [-2.413, -0.279, 7.154], [-5.308, 9.194, 7.154], [-8.204, 6.408, 7.154], [-1.448, 4.736, 7.154], [-4.343, 1.95, 7.154], [-7.238, -0.836, 7.154]]}}, {"contact_thickness": "7 planes", "contact_strains": [0.0303, -0.0338], "area_A2": 130.14, "weight": 0.5, "values": {"electron_barrier_eV": 0.649, "hole_barrier_eV": 0.727, "work_function_of_slab_underside_eV": 4.998, "vacuum_level_change_on_adding_sheet_eV": -0.662, "rigid_work_of_separation_J_per_m2": 0.878, "spacing_between_outer_planes_A": 2.629}, "largest_force_eV_per_A": 0.008, "structure_from_learned_potential": {"cell_A": [[-0.0, 12.259, 0.0], [-10.616, -6.129, 0.0], [0.0, 0.0, 29.079]], "symbols": ["Mo", "Te", "Te", "Mo", "Te", "Te", "Mo", "Te", "Te", "Mo", "Te", "Te", "Mo", "Te", "Te", "Mo", "Te", "Te", "Mo", "Te", "Te", "Mo", "Te", "Te", "Mo", "Te", "Te", "Mo", "Te", "Te", "Mo", "Te", "Te", "Mo", "Te", "Te", "Au", "Au", "Au", "Au", "Au", "Au", "Au", "Au", "Au", "Au", "Au", "Au", "Au", "Au", "Au", "Au", "Au", "Au", "Au", "Au", "Au", "Au", "Au", "Au", "Au", "Au", "Au", "Au", "Au", "Au", "Au", "Au", "Au", "Au", "Au", "Au", "Au", "Au", "Au", "Au", "Au", "Au", "Au", "Au", "Au", "Au", "Au", "Au", "Au", "Au", "Au", "Au", "Au", "Au", "Au", "Au", "Au", "Au", "Au", "Au", "Au", "Au", "Au", "Au", "Au", "Au", "Au", "Au", "Au", "Au", "Au", "Au", "Au", "Au", "Au", "Au", "Au"], "positions_A": [[-15.744, 1.337, 20.278], [-15.773, 3.386, 22.062], [-15.739, 3.379, 18.452], [-12.218, 1.341, 20.271], [-12.218, 3.378, 22.079], [-12.256, 3.379, 18.47], [-13.996, 4.407, 20.285], [-13.994, 6.452, 22.075], [-14.009, 6.424, 18.449], [-15.748, 7.477, 20.254], [-15.75, 9.509, 22.061], [-15.737, 9.518, 18.434], [-10.468, 4.41, 20.269], [-10.435, 6.456, 22.059], [-10.46, 6.449, 18.501], [-12.233, 7.464, 20.276], [-12.199, 9.513, 22.056], [-12.235, 9.481, 18.459], [-13.982, 10.526, 20.27], [-13.976, 12.567, 22.068], [-13.981, 12.569, 18.46], [-6.882, 4.411, 20.253], [-6.905, 6.445, 22.061], [-6.86, 6.451, 18.458], [-8.654, 7.474, 20.245], [-8.676, 9.517, 22.031], [-8.645, 9.51, 18.428], [-10.446, 10.532, 20.231], [-10.437, 12.564, 22.038], [-10.464, 12.581, 18.417], [-6.906, 10.541, 20.24], [-6.92, 12.584, 22.031], [-6.896, 12.609, 18.434], [-8.69, 13.6, 20.229], [-8.673, 15.639, 22.04], [-8.685, 15.677, 18.488], [-0.005, 0.024, 15.797], [-1.947, 2.296, 15.788], [-4.771, -0.592, 15.808], [-7.74, -3.334, 15.778], [-0.936, 7.245, 15.766], [-3.92, 4.48, 15.772], [-6.734, 1.612, 15.797], [-9.638, -1.094, 15.758], [-2.845, 9.455, 15.802], [-5.848, 6.682, 15.786], [-8.68, 3.881, 15.794], [-8.227, 6.396, 14.387], [-10.151, -3.61, 14.391], [-2.395, -0.256, 14.416], [-5.29, 9.18, 14.453], [-9.144, 1.394, 14.384], [-1.471, 4.764, 14.409], [-4.34, 1.937, 14.418], [-7.202, -0.862, 14.406], [-0.468, 9.773, 14.396], [-3.397, 6.974, 14.452], [-6.295, 4.143, 14.399], [-5.791, 6.687, 12.876], [-7.721, -3.343, 12.876], [-10.616, 6.129, 12.876], [-2.895, 9.473, 12.876], [-6.756, 1.672, 12.876], [-9.651, -1.114, 12.876], [-1.93, 2.229, 12.876], [-4.826, -0.557, 12.876], [-8.686, 3.9, 12.876], [-0.965, 7.244, 12.876], [-3.86, 4.458, 12.876], [-3.378, 6.965, 11.361], [-5.308, 9.194, 11.361], [-8.204, 6.408, 11.361], [-0.483, 9.751, 11.361], [-4.343, 1.95, 11.361], [-7.238, -0.836, 11.361], [-10.134, -3.622, 11.361], [-2.413, -0.279, 11.361], [-6.273, 4.179, 11.361], [-9.169, 1.393, 11.361], [-1.448, 4.736, 11.361], [-0.965, 7.244, 9.902], [-2.895, 9.473, 9.902], [-5.791, 6.687, 9.902], [-8.686, 3.9, 9.902], [-1.93, 2.229, 9.902], [-4.826, -0.557, 9.902], [-7.721, -3.343, 9.902], [0.0, 0.0, 9.902], [-3.86, 4.458, 9.902], [-6.756, 1.672, 9.902], [-9.651, -1.114, 9.902], [-9.169, 1.393, 8.308], [-0.483, 9.751, 8.308], [-3.378, 6.965, 8.308], [-6.273, 4.179, 8.308], [-10.134, -3.622, 8.308], [-2.413, -0.279, 8.308], [-5.308, 9.194, 8.308], [-8.204, 6.408, 8.308], [-1.448, 4.736, 8.308], [-4.343, 1.95, 8.308], [-7.238, -0.836, 8.308], [-6.756, 1.672, 7.0], [-8.686, 3.9, 7.0], [-0.965, 7.244, 7.0], [-3.86, 4.458, 7.0], [-7.721, -3.343, 7.0], [-10.616, 6.129, 7.0], [-2.895, 9.473, 7.0], [-5.791, 6.687, 7.0], [-9.651, -1.114, 7.0], [-1.93, 2.229, 7.0], [-4.826, -0.557, 7.0]]}, "structure_after_dft": {"cell_A": [[-0.0, 12.259, 0.0], [-10.616, -6.129, 0.0], [0.0, 0.0, 29.079]], "symbols": ["Mo", "Te", "Te", "Mo", "Te", "Te", "Mo", "Te", "Te", "Mo", "Te", "Te", "Mo", "Te", "Te", "Mo", "Te", "Te", "Mo", "Te", "Te", "Mo", "Te", "Te", "Mo", "Te", "Te", "Mo", "Te", "Te", "Mo", "Te", "Te", "Mo", "Te", "Te", "Au", "Au", "Au", "Au", "Au", "Au", "Au", "Au", "Au", "Au", "Au", "Au", "Au", "Au", "Au", "Au", "Au", "Au", "Au", "Au", "Au", "Au", "Au", "Au", "Au", "Au", "Au", "Au", "Au", "Au", "Au", "Au", "Au", "Au", "Au", "Au", "Au", "Au", "Au", "Au", "Au", "Au", "Au", "Au", "Au", "Au", "Au", "Au", "Au", "Au", "Au", "Au", "Au", "Au", "Au", "Au", "Au", "Au", "Au", "Au", "Au", "Au", "Au", "Au", "Au", "Au", "Au", "Au", "Au", "Au", "Au", "Au", "Au", "Au", "Au", "Au", "Au"], "positions_A": [[-15.744, 1.345, 20.191], [-15.777, 3.385, 21.99], [-15.744, 3.388, 18.372], [-12.232, 1.345, 20.191], [-12.236, 3.382, 21.994], [-12.266, 3.396, 18.404], [-14.016, 4.414, 20.206], [-14.007, 6.459, 21.992], [-14.014, 6.429, 18.369], [-15.753, 7.479, 20.168], [-15.746, 9.511, 21.974], [-15.741, 9.519, 18.348], [-10.471, 4.407, 20.201], [-10.444, 6.456, 21.979], [-10.462, 6.439, 18.429], [-12.239, 7.461, 20.195], [-12.206, 9.519, 21.964], [-12.226, 9.478, 18.385], [-13.987, 10.533, 20.177], [-13.984, 12.571, 21.985], [-13.983, 12.582, 18.381], [-6.878, 4.406, 20.172], [-6.897, 6.441, 21.976], [-6.871, 6.446, 18.382], [-8.656, 7.462, 20.18], [-8.675, 9.517, 21.953], [-8.647, 9.491, 18.363], [-10.442, 10.529, 20.156], [-10.445, 12.569, 21.954], [-10.469, 12.588, 18.354], [-6.898, 10.534, 20.165], [-6.916, 12.582, 21.949], [-6.907, 12.603, 18.355], [-8.686, 13.596, 20.156], [-8.67, 15.637, 21.958], [-8.694, 15.674, 18.415], [-0.017, 0.046, 15.742], [-1.973, 2.315, 15.76], [-4.771, -0.611, 15.783], [-7.727, -3.346, 15.738], [-0.936, 7.255, 15.727], [-3.919, 4.493, 15.76], [-6.714, 1.606, 15.763], [-9.633, -1.085, 15.709], [-2.86, 9.442, 15.778], [-5.83, 6.667, 15.76], [-8.674, 3.868, 15.741], [-8.22, 6.395, 14.382], [-10.156, -3.594, 14.385], [-2.406, -0.256, 14.391], [-5.289, 9.174, 14.419], [-9.139, 1.393, 14.362], [-1.476, 4.769, 14.386], [-4.337, 1.938, 14.376], [-7.196, -0.86, 14.382], [-0.477, 9.773, 14.387], [-3.394, 6.97, 14.412], [-6.284, 4.14, 14.368], [-5.791, 6.687, 12.882], [-7.721, -3.343, 12.882], [-10.616, 6.129, 12.882], [-2.895, 9.473, 12.882], [-6.756, 1.672, 12.882], [-9.651, -1.114, 12.882], [-1.93, 2.229, 12.882], [-4.826, -0.557, 12.882], [-8.686, 3.9, 12.882], [-0.965, 7.244, 12.882], [-3.86, 4.458, 12.882], [-3.378, 6.965, 11.397], [-5.308, 9.194, 11.397], [-8.204, 6.408, 11.397], [-0.483, 9.751, 11.397], [-4.343, 1.95, 11.397], [-7.238, -0.836, 11.397], [-10.134, -3.622, 11.397], [-2.413, -0.279, 11.397], [-6.273, 4.179, 11.397], [-9.169, 1.393, 11.397], [-1.448, 4.736, 11.397], [-0.965, 7.244, 9.968], [-2.895, 9.473, 9.968], [-5.791, 6.687, 9.968], [-8.686, 3.9, 9.968], [-1.93, 2.229, 9.968], [-4.826, -0.557, 9.968], [-7.721, -3.343, 9.968], [0.0, 0.0, 9.968], [-3.86, 4.458, 9.968], [-6.756, 1.672, 9.968], [-9.651, -1.114, 9.968], [-9.169, 1.393, 8.397], [-0.483, 9.751, 8.397], [-3.378, 6.965, 8.397], [-6.273, 4.179, 8.397], [-10.134, -3.622, 8.397], [-2.413, -0.279, 8.397], [-5.308, 9.194, 8.397], [-8.204, 6.408, 8.397], [-1.448, 4.736, 8.397], [-4.343, 1.95, 8.397], [-7.238, -0.836, 8.397], [-6.756, 1.672, 7.098], [-8.686, 3.9, 7.098], [-0.965, 7.244, 7.098], [-3.86, 4.458, 7.098], [-7.721, -3.343, 7.098], [-10.616, 6.129, 7.098], [-2.895, 9.473, 7.098], [-5.791, 6.687, 7.098], [-9.651, -1.114, 7.098], [-1.93, 2.229, 7.098], [-4.826, -0.557, 7.098]]}}], "notes_on_the_results": {"notes": ["some of the sheet's atoms lie about a bond's length from the contact's, so mixed states may lie in its gap"]}, "run_times": ["starting structure from the learned potential PET-MAD, 2 runs (102 to 113 atoms): 39 to 42 s each on 16 vCPUs (Intel Xeon).", "r²SCAN+rVV10 relaxation in our DFT code, 2 runs (102 to 113 atoms): 435 to 731 s each on 60 vCPUs (AMD EPYC).", "r²SCAN+rVV10 single point in our DFT code, 2 runs (102 to 113 atoms): 190 to 253 s each on 60 vCPUs (AMD EPYC).", "r²SCAN+rVV10 single points on the whole and its two parts in our DFT code (102 atoms): 204 s on 60 vCPUs (AMD EPYC).", "r²SCAN+rVV10 single points on the whole and its two parts in our DFT code (113 atoms): 333 s on 60 vCPUs (AMD EPYC).", "single point in r²SCAN+rVV10, in our DFT code, 2 runs (66 to 77 atoms): 115 to 352 s each on 16 vCPUs (AMD EPYC, Intel Xeon)."]}